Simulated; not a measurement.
{"formula": "BaIn2Se4", "space_group": "I422", "property": "lattice thermal conductivity", "of": {"temperature_K": 600}, "method": {"name": "the phonons' Boltzmann equation with three-phonon, four-phonon and isotope scattering, and wave-like tunnelling between branches, on forces from r²SCAN+rVV10", "program": "The DFT code, phono3py 4.13 and FourPhonon 1.3, with our own scripts for the force constants", "known_error": "In our test of r²SCAN near 300 K on 7 crystals with such strongly damped phonons, it was typically a factor of 1.4 from the measured value, and mostly too low."}, "notes": ["The crystal is taken as perfectly ordered, and any mixing of its elements on one kind of site, as in a solid solution, would usually lower the conductivity, and greatly if their masses differ widely.", "The conductivity is a mean over directions, for the perfect lattice as it is at 0 K, whether or not that survives to this temperature.", "The force constants were fitted to the forces in 148 randomly displaced supercells, with Born charges found by perturbation theory with r²SCAN.", "The strongest bonds set the cubic forces' share, which says little of a loosely held atom.", "The carriers' medians are weighted by the heat that each mode carries, and that of the free path needn't be the product of the other two. These medians follow whichever modes still carry the heat, so more scattering can raise them.", "The carriers' speed along a direction is only its part that way, and the figures that name no direction are of the mean.", "Branches are counted from the lowest at each wavevector.", "The phonons' mesh has 1,782 wavevectors, and a listed mode's share of the heat is that of all its equivalent wavevectors together. The modes nearest Γ also stand for the longer waves that the mesh misses, so their shares, and those of the lowest frequencies, depend on the mesh. The four-phonon rates are sampled at random, so the lifetime and share of a mode that is scattered mostly that way can be far off.", "Tunnelling between branches is in the conductivity, and is left out of the shares of the heat and of the medians.", "Wavevectors q are in the reciprocal axes of the conventional cell.", "The remaining notes are on the crystal's structure and ground state.", "The gap in r²SCAN+rVV10 is typically 20 to 30% too narrow, by our tests."], "caution": "Some of these results are doubtful; see the notes after them.", "values": {"conductivity_W_per_m_K": 0.96, "conductivity_by_axis_W_per_m_K": {"a": 0.62, "b": 0.62, "c": 1.6}, "isotopically_pure_conductivity_W_per_m_K": 0.96, "conductivity_in_100_nm_grains_W_per_m_K": 0.82, "conductivity_by_axis_within_one_100_nm_grain_W_per_m_K": {"a": 0.52, "b": 0.52, "c": 1.4}, "frequency_below_which_heat_is_carried_in_100_nm_grains_cm-1": {"50%": 40, "90%": 90}, "percent_of_heat_by_the_lowest_three_branches_in_100_nm_grains": 58, "lattice_thermal_diffusivity_mm2_per_s": 0.72, "isochoric_heat_capacity_MJ_per_m3_K": 1.33, "heat_carriers": {"median_free_path_nm": 11, "median_speed_km_per_s": 1.7, "median_lifetime_ps": 6.4, "percent_of_heat_capacity_that_carries_half_the_heat": 1.9}, "heat_carriers_along_the_best_direction": {"median_speed_km_per_s": 1.5, "median_lifetime_ps": 5.3, "percent_of_heat_capacity_that_carries_half_the_heat": 1.6}, "heat_carriers_along_the_worst_direction": {"median_speed_km_per_s": 1.1, "median_lifetime_ps": 8.1, "percent_of_heat_capacity_that_carries_half_the_heat": 0.65}, "frequency_below_which_heat_is_carried_cm-1": {"50%": 37, "90%": 86}, "percent_of_heat_by_frequency_cm-1": {"0 to 20": 20, "20 to 40": 35, "40 to 60": 17, "60 to 80": 17, "80 to 100": 4, "100 to 120": 2, "over 120": 5}, "percent_of_heat_by_branch": {"1": 18, "2": 23, "3": 22, "4": 4, "5": 4, "6": 14, "7 to 21": 15}, "modes_that_carry_the_most_heat": [{"branch": 3, "at": "q = (0, 0, 1/11)", "equivalent_wavevectors": 2, "frequency_cm-1": 18, "speed_km_per_s": 3.9, "lifetime_ps": 45, "percent_of_heat": 3.1}, {"branch": 3, "at": "q = (1/9, 0, 1/11)", "equivalent_wavevectors": 8, "frequency_cm-1": 22, "speed_km_per_s": 3.4, "lifetime_ps": 16, "percent_of_heat": 3.0}, {"branch": 2, "at": "q = (1/9, 0, 1/11)", "equivalent_wavevectors": 8, "frequency_cm-1": 13, "speed_km_per_s": 2.0, "lifetime_ps": 38, "percent_of_heat": 2.5}, {"branch": 3, "at": "q = (1/9, 0, 0)", "equivalent_wavevectors": 4, "frequency_cm-1": 14, "speed_km_per_s": 3.0, "lifetime_ps": 28, "percent_of_heat": 2.4}, {"branch": 3, "at": "q = (1/9, 1/9, 1/11)", "equivalent_wavevectors": 8, "frequency_cm-1": 25, "speed_km_per_s": 3.0, "lifetime_ps": 12, "percent_of_heat": 1.6}, {"branch": 2, "at": "q = (1/9, 1/9, 1/11)", "equivalent_wavevectors": 8, "frequency_cm-1": 16, "speed_km_per_s": 1.9, "lifetime_ps": 30, "percent_of_heat": 1.6}, {"branch": 3, "at": "q = (2/9, 1/9, 1/11)", "equivalent_wavevectors": 16, "frequency_cm-1": 32, "speed_km_per_s": 2.4, "lifetime_ps": 9.4, "percent_of_heat": 1.3}, {"branch": 3, "at": "q = (2/9, 1/9, 2/11)", "equivalent_wavevectors": 16, "frequency_cm-1": 42, "speed_km_per_s": 2.8, "lifetime_ps": 6.6, "percent_of_heat": 1.2}], "heat_capacity_weighted_anharmonic_linewidth_percent_of_frequency": 4.9, "cubic_forces_at_classical_thermal_displacements_percent_of_harmonic": 29, "four_phonon_percent_of_heat_carrying_phonons_scattering": 17, "tunnelling_percent_of_conductivity": 13}, "structure": {"cell": {"a": 8.036, "c": 6.711}, "sites": [["Ba", "2a", 0, 0, 0], ["In", "4c", 0, 0.5, 0], ["Se", "8j", 0.1755, 0.6755, 0.25]], "relaxed_in": "r²SCAN+rVV10", "starting_structure": "a calculated one from the Alexandria database"}, "ground_state": {"method": "r²SCAN+rVV10", "program": "dft", "energy_above_hull_meV_per_atom": 28, "magnetic_order": "none"}, "notes_on_the_results": {"notes": ["The conductivity would be 19% higher without four-phonon scattering, and unchanged in the relaxation-time approximation.", "Our own correction for the longest sound waves, which phono3py's mesh samples poorly, gives 7% of the conductivity.", "The grains' walls are taken to scatter every phonon. The conductivity in grains includes 0.12 W/(m K) of tunnelling, which was calculated again with the walls' scattering added to the modes' widths. The values by axis within one grain include tunnelling.", "Tunnelling isn't calculated again for the mean values without four-phonon scattering and with one isotope of each element, but is held at 0.12 W/(m K).", "By the fitted force constants, the lowest optical mode at Γ is 37 cm⁻¹, with 56% of its kinetic energy on Ba and 36% on Se; and the lowest mode of the waves that double the cell, at q = (1/2, 1/2, 0), is 33 cm⁻¹, moving the atoms mostly along c, with 59% of its kinetic energy on Se and 41% on In. Under 40 cm⁻¹ the fit can be off by tens of cm⁻¹, and can hide a weak instability. A mode can be low because its atoms are heavy, so these shares needn't show which atom is held most loosely.", "At 600 K its phonons are strongly damped. Heat then also shifts their frequencies, which is left out, and can change the value by a third or more.", "A separate calculation of its harmonic spectrum, by frozen waves, found no imaginary mode at its own wavevectors.", "The remaining notes are on the crystal's structure and ground state.", "The crystal lies 28 meV per atom above another structure of this formula, one from the Materials Project in space group Fddd."]}, "run_times": {"this_property": ["Drawing of randomly displaced supercells: 1 s on 4 vCPUs (Intel Xeon).", "r²SCAN+rVV10 single point, 110 runs: from 4 s (28 atoms, 2×2×2 k-mesh) to 33 s (35 atoms, 9 k-points) on 16 vCPUs, summing to 21 min.", "r²SCAN+rVV10 single point, 42 runs: from 23 s (21 atoms, 9 k-points) to 31 s (21 atoms, 12 k-points) on 4 vCPUs (Intel Xeon), summing to 19 min.", "r²SCAN DFPT permittivity and Born charges with their ground state (7 atoms, 4×4×4 k-mesh, further k-points of its own for the field's response): 45 s on 4 vCPUs (Intel Xeon).", "phono3py and FourPhonon, phonon Boltzmann transport with three-phonon scattering and randomly sampled four-phonon processes, after a fit of force constants to given forces (7 atoms, 1,782 three-phonon q-points): 2.9 min on 16 vCPUs (AMD EPYC).", "Together these used 7.7 vCPU-hours."]}}